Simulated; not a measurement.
{"formula": "La4Pb3", "space_group": "I-43d", "property": "relaxed structure and formation energy", "method": {"name": "r²SCAN", "program": "our DFT code", "known_error": "On alloys and other crystals with few anions or none in our tests, it missed measured formation enthalpies by 0.05 eV per atom and volumes by 1.5% on average. Its competing phases and elements may have used one too. Put on one zero, their energies agreed within 0.13 meV per atom in nine of ten, but about one magnetic run in fifty ended in another state."}, "notes": ["A learned potential took the relaxation's first steps, and DFT finished it. No distortion of lower symmetry was looked for, except any that an order of spins or orbitals brings, so the crystal may be unstable against one.", "The hull is built from a list of measured and predicted phases of these elements, in the same method. Most of those were relaxed by a learned potential and then loosely by DFT, which in a few left the potential's cell as it was.", "Without spin–orbit coupling, which lowers free atoms of Tl, Pb, Bi and Po, the cohesive energy is too high.", "The states at the Fermi level are averaged over about 0.1 eV.", "The formation energy is relative to double hcp La and fcc Pb.", "Our list of phases has no other structure of this formula, so none was compared."], "values": {"formation_energy_eV_per_atom": -0.848, "energy_above_hull_meV_per_atom": 0, "cohesive_energy_eV_per_atom": 4.3, "band_gap_eV": 0.0, "states_at_fermi_level_per_eV_per_atom": 0.05, "unenhanced_sommerfeld_coefficient_mJ_per_K2_per_mol_of_atoms": 0.12, "density_g_per_cm3": 7.98, "volume_Å3_per_atom": 34.99, "magnetic_order": "none", "formation_energy_with_spin_orbit_eV_per_atom": -0.879, "band_gap_with_spin_orbit_eV": 0.0, "states_at_fermi_level_with_spin_orbit_per_eV_per_atom": null, "dimensions_of_bonding": 3, "is_polar": false, "nearest_neighbours_Å": {"La–Pb": 3.28}, "neighbours": {"La": "6 Pb (3 at 3.28 and 3 at 3.61 Å) and 3 La at 3.86 Å", "Pb": "8 La (4 at 3.28 and 4 at 3.61 Å)"}, "lowest_mixture_of_other_formulas": [{"formula": "La5Pb4", "space_group": "Pnma", "share_of_atoms": 0.771, "formation_energy_eV_per_atom": -0.835, "structure_is_from": "the Materials Project"}, {"formula": "La5Pb3", "space_group": "P6_3/mcm", "share_of_atoms": 0.229, "formation_energy_eV_per_atom": -0.749, "structure_is_from": "the Materials Project"}], "energy_above_that_mixture_meV_per_atom": -33}, "measured": ["Measured at an unlisted temperature: a = 9.819 Å (Transactions of the American Society for Metals 61, 435, 1968; COD 1538832). The relaxed volume is 3.5% larger. In the measured cell, the relaxed fractional coordinates put every atom within 0.11 Å of its measured place.", "The measured enthalpy of formation is −0.724 ± 0.022 eV per atom, at 300 K, by direct isoperibol calorimetry, taken here to be of the form with space group I-43d (Ferro et al., Zeitschrift für anorganische und allgemeine Chemie, 1975).", "A measured enthalpy of formation is usually for about 298 K, and from the elements in their standard states. It includes zero-point motion and the heat that the compound and its elements take up from 0 K, which a calculated formation energy leaves out.", "Measured: formation enthalpy -489.1 kJ/mol (300 K, direct isoperibol calorimetry).", "Measured: volume 33.81 Å³/atom (diffraction)."], "structure": {"cell": {"a": 9.932}, "sites": [["La", "16c", 0.068, 0.068, 0.068], ["Pb", "12a", 0.375, 0, 0.25]], "relaxed_in": "r²SCAN", "before_relaxation": {"source": "a measured one from the Crystallography Open Database", "space_group": "I-43d", "cell": {"a": 9.819}, "sites": [["La", "16c", 0.074, 0.074, 0.074], ["Pb", "12a", 0.375, 0, 0.25]]}}, "notes_on_the_results": {"notes": ["The values with spin–orbit coupling rest on a further run, with no atom moved. All the others leave it out. In our tests on six compounds, our DFT code and VASP differed by 0.01 eV per atom on average in the coupling's effect on the formation energy. The states vary steeply with energy near the Fermi level, so their average can be far from the density at that level itself.", "The relaxed crystal is itself among the listed phases, one from the Materials Project, and the Materials Project or the COD lists a sample in its space group.", "No lower state came from starting with parallel spins.", "It has no gap, as the valence and conduction bands overlap, by at least 0.24 eV.", "With spin–orbit coupling any gap is at most 0.02 eV."]}, "run_times": {"relaxation_and_ground_state": ["Our DFT code, r²SCAN single point, 5 runs (14 atoms): from 9 s (4×4×4 k-mesh, light settings) to 70 s (6×6×6 k-mesh) on 4 vCPUs, summing to 2.4 min.", "Our DFT code, r²SCAN relaxation (14 atoms, 5×5×5 k-mesh, 4 steps): 24 s on 4 vCPUs (AMD EPYC 9R45).", "Our DFT code, r²SCAN single point with band energies, 3 runs (14 atoms, 5×5×5 k-mesh): from 22 s (bands at 9 k-points) to 97 s (bands at 29 k-points) on 4 vCPUs, summing to 3.1 min.", "Our DFT code, r²SCAN single point with band energies (14 atoms, 5×5×5 k-mesh, bands at 7 k-points): 11 s on 16 vCPUs (Intel Xeon).", "Our DFT code, r²SCAN single point with density of states (14 atoms, 32 k-points, 256-point k-mesh for the density of states): 67 s on 4 vCPUs (AMD EPYC).", "Our DFT code, r²SCAN+SOC single point with density of states (14 atoms, 32 k-points, 256-point k-mesh for the density of states): 2.3 min on 16 vCPUs (Intel Xeon).", "Our DFT code, r²SCAN+SOC single point with band energies (14 atoms, 32 k-points, bands at 10 k-points): 61 s on 4 vCPUs (AMD EPYC 9R45).", "Our DFT code, r²SCAN+SOC single point with band energies (14 atoms, 32 k-points, with a search for the band edges over many further k-points): 2.1 min on 16 vCPUs (AMD EPYC).", "Together these used 1.8 vCPU-hours."]}}